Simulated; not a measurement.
{"title": "Selective deposition: binding and first reactions of HfCp₂Me₂ [bis(cyclopentadienyl)dimethylhafnium] on amorphous Si₃N₄ with 4.3 NH₂ and 4.3 NH per nm²", "notation": "A star marks what is bound to the surface. Cp is cyclopentadienyl and Me is methyl.", "series": [{"series": "Selective deposition: HfCp₂Me₂ [bis(cyclopentadienyl)dimethylhafnium] on each surface", "what_changes": "the surface"}, {"series": "Selective deposition: each precursor on amorphous Si₃N₄ with 4.3 NH₂ and 4.3 NH per nm²", "what_changes": "the precursor"}], "method": {"slab": "The slab was cut from a glass that learned NEP potentials quenched from the melt, and that r²SCAN+rVV10 relaxed to zero stress. Its lower part is held, and the cut bonds there are capped with H. The learned PET-MAD-S 1.6 annealed both the glass and the slab's top, and r²SCAN+rVV10 then chose among several forms. For this record DFT relaxed all but the 39 held atoms of the slab's 105 (Si₃₁N₄₆H₂₈), in a periodic cell of 10.73 by 10.87 Å at 87° (1.16 nm²) that is 30 Å high.", "dft": "Plane-wave PAW DFT, with a cutoff of 510 eV (around which the plane waves fade out), the Γ point alone, Gaussian smearing of 0.01 eV and a dipole correction. Each gas is one molecule in a box, at the same cutoff. Structures were converged on r²SCAN+rVV10's own forces, to 0.03 eV/Å unless a doubt says otherwise, by our optimiser, in which a learned potential only chooses the next point. Each energy is then a single point with a search for lower electronic states, magnetic ones included. The values in HSE06-D3(BJ), optB88-vdW, rev-vdW-DF2 and ωB97M-V are such single points on r²SCAN+rVV10's structures, and not those methods' own minima or saddles.", "search_for_poses": "Poses of the whole molecule were proposed by the learned potential PET-MAD-S 1.6.0 and another learned potential, from 240 starts and by brief heating. DFT relaxed 6 of the lowest. The bound state is the lowest that stayed whole, of those and of the reactions' own starts, and a lower one may exist.", "search_for_reactions": "The sorts of reaction were chosen by rule, from the molecule's groups and the face's sites. Each was searched with the potential PET-MAD (PET-MAD-S 1.6, learned from r²SCAN without spin), with D3(BJ) added, from many docked starts at a few sites of each kind and from the lowest poses, by climbing from half-made bonds and by driving them. A second search with a learned potential proposed further paths. DFT followed the likeliest paths of the likeliest sorts, going by their tops and by how firmly their products are held. A product is its own path's, and a lower one may lie at another site. A saddle has a negative curvature in DFT, and was followed down on both sides. No barrier was searched for between the gas, the bound state and a path's own start. A lower path, or another reaction altogether, may exist.", "warnings": "The optimiser's points go through the program's interface for dynamics, which can warn of a trajectory's energy whenever the search jumps to an unrelated structure. A real change of electronic state at a given structure shows against its single point, and is then listed as a doubt.", "states": "All of these are r²SCAN+rVV10's, unless a key names another method. An atom's number is its place in the cell, and a bonded neighbour is any atom within about 1.3 times the sum of the covalent radii, which at a saddle can be a mere contact. Energies count from the surface before the step, with any arriving gas far away. An imaginary wavenumber is from DFT's curvature along a direction that the optimiser's model gave, so its size is a lower limit. A slab's gap and edges are those of the whole thin slab at its k-points, surface states and underside included, so they aren't the material's own. Where a molecule has no bound empty level, its LUMO is a state of its box. The dipole is the whole cell's, and is positive where its positive end is on top. Lists of vibrations hold the other atoms still, and so can give a smaller imaginary one. Positions are those of the molecule and the atoms that hold it, with the vacuum along +z."}, "known_errors": ["This method's transition states missed our check against measurements: r²SCAN+rVV10 put 18 of 19, mostly of small molecules on silicon and metals, lower against the gas than experiments do, and was off by 0.38 eV on average (76% of their mean size, or 3.7 decades in a rate at 250 °C), and rev-vdW-DF2 by 0.30 eV (59%). A second check judged r²SCAN+rVV10's mean errors by pass marks that we fixed beforehand. Its measurements are mostly of small molecules, and its desorptions mostly of weakly bound ones, near 200 K. The 55 free-energy barriers to desorption from metals were 22% off, mostly too high, which passes, but is no better than guessing one value for all (rev-vdW-DF2 was 30% off, mostly too low, and misses). Without Au and Ag r²SCAN+rVV10's error is 32%, which would miss. The 31 on bare oxides and graphite were 18% off, which passes (rev-vdW-DF2 was 29% off, and misses). The 20 prefactors of desorption were 1.5 decades off, mostly too high, which only just passes, but is no better than guessing one value for all. The 16 free-energy barriers to a first reaction on metals were 26% off, mostly too low, which misses (rev-vdW-DF2 was 26% off, mostly too low, and misses). The 14 free-energy barriers to a layer's decomposition on metals were 51% off, mostly too high, which misses, and is no better than guessing one value for all (rev-vdW-DF2 was 50% off, and misses). The worst was four times too high, in a perfect layer that left its fragments no free site, and 3 more layers gave no value. The 10 chances that a precursor reacts at a collision were 4.2 decades off, too high in 8, which misses, and is no better than guessing one value for all (rev-vdW-DF2 was 4.0 decades off, too high in 8, and misses). About half of those references are our estimates from the dose that saturates a face, whereas the calculation is for its best site. The 12 chances that H₂ or CH₄ reacts at a collision with a metal were 1.6 decades off, too high in 12, which passes (rev-vdW-DF2 was 1.0 decades off, too high in 10, and passes). The 43 full layers' densities were 27% off, which misses. On metals the outcome was right for 42 of 43 molecules that react on heating, and 18 of 27 that leave whole, which misses. Another 5 of its slowest cases hadn't ended. No rate was checked for a precursor of Mo, Ru or Hf, on a native oxide, or for any precursor on a layer.", "In r²SCAN+rVV10, 39 bound states moved by 0.02 eV on average (1% of the binding), and by 0.2 eV at most. The tops of 34 fastest reactions moved by 0.11 eV (11% of the barrier): four were lower by 0.1 to 0.5 eV, and three were higher, the worst by 0.8 and 1.2 eV. Once a slower reaction's top fell by 0.5 eV, which made it the fastest. Both searches share their potentials and their rules for sites, so they can miss the same path.", "Outside the rates, energies are electronic ones, extrapolated to no smearing, with no zero-point, thermal or entropy terms and no spin–orbit coupling. They hold for this slab and coverage, and the slab's size wasn't varied for this case.", "The face is one ideal slab, without steps, defects or impurities other than any that its description names, and it carries one such molecule in each cell.", "These are calculated steps on ideal slabs, and no forecast of whether or where a film grows, even where the methods agree. A rule that we built on such steps called 22 of 50 published cases of selective deposition rightly (44%), where always saying “no selectivity” gets 25.", "The Si₃N₄ slab isn't in its lowest form. The values here count from the slab as it was prepared, unless they say otherwise."], "doubts": ["This is one patch of 1.2 nm² of one glass, whose sites differ from each other and from other patches'. Its top has tetrahedra that share an edge, which may be unusually reactive."], "binding": {"value": {"quantity": "adsorption energy, which is negative where it binds. With its sign turned it's the barrier to desorption, if none lies in the way of adsorption", "eV": {"r²SCAN+rVV10": -0.86, "HSE06-D3(BJ)": -0.98, "optB88-vdW": -0.98, "rev-vdW-DF2": -0.73, "ωB97M-V": -0.98}, "agreement": "The slab's 5 methods with dispersion agree on the sign, and span 0.25 eV, or 29% of r²SCAN+rVV10's value."}, "relaxed_poses_above_the_lowest_in_r²SCAN+rVV10_eV": "0.00, 0.01, 0.02, 0.04, 0.43, 0.53. These are the relaxations' own energies, before any search for a lower magnetic state.", "held_by": "no bond or hydrogen bond, going by distances", "shortest_distances_Å": {"its C to the face's H": 2.35}, "states": {"the surface alone": {"bonded_neighbours_Å": {"H101": "N100 1.01"}, "bader_charges_e": {"H101": 0.38}, "gap_eV": {"r²SCAN+rVV10": 3.77, "HSE06-D3(BJ)": 4.4}, "band_edges_from_the_vacuum_eV": {"r²SCAN+rVV10": {"highest_filled": -4.53, "lowest_empty": -0.76}, "HSE06-D3(BJ)": {"highest_filled": -5.15, "lowest_empty": -0.75}}, "dipole_e_Å": 0.48}, "the free molecule": {"bonded_neighbours_Å": {"Hf106": "12 C at 2.24 to 2.53", "C117": "H122 1.08, C121 1.41, C118 1.42, Hf106 2.49", "C121": "H126 1.08, C120 1.41, C117 1.41, Hf106 2.52"}, "bader_charges_e": {"Hf106": 2.17, "C117": -0.17, "C121": -0.13}, "homo_lumo_gap_eV": {"r²SCAN+rVV10": 4.42, "HSE06-D3(BJ)": 5.3}}, "the bound molecule": {"bonded_neighbours_Å": {"H101": "N100 1.01", "Hf106": "12 C at 2.24 to 2.54", "C117": "H122 1.08, C118 1.41, C121 1.42, Hf106 2.48", "C121": "H126 1.08, C120 1.41, C117 1.42, Hf106 2.48"}, "bader_charges_e": {"H101": 0.4, "Hf106": 2.18, "C117": -0.19, "C121": -0.19, "sum over the atoms from the gas": 0.0}, "gap_eV": {"r²SCAN+rVV10": 3.15, "HSE06-D3(BJ)": 4.17}, "dipole_e_Å": 0.3}}, "vibrations": {"method": "r²SCAN+rVV10, harmonic, with imaginary wavenumbers written as negative", "moving_atoms": "C12H16Hf", "zero_point_energy_less_the_reactants_eV": 0.02, "wavenumbers_per_cm": [3245, 3240, 3233, 3231, 3230, 3221, 3217, 3213, 3210, 3193, 3067, 3063, 3062, 3057, 2984, 2979, 1472, 1467, 1463, 1462, 1439, 1437, 1433, 1431, 1396, 1394, 1389, 1384, 1289, 1276, 1167, 1154, 1150, 1148, 1094, 1087, 1081, 1072, 1044, 1036, 1033, 1023, 925, 920, 919, 907, 864, 862, 860, 859, 841, 825, 824, 821, 818, 811, 646, 635, 633, 630, 619, 615, 521, 485, 472, 441, 307, 302, 296, 287, 255, 254, 222, 212, 194, 182, 157, 143, 140, 88, 69, 65, 52, 39, 34, 30, 13]}, "positions_Å": "N100 7.10 7.75 14.04; H101 6.42 7.05 14.34; Hf106 3.64 5.49 17.45; C107 2.45 3.63 18.69; C108 2.05 3.55 17.34; C109 3.18 3.21 16.56; C110 4.28 3.07 17.44; C111 3.83 3.33 18.75; H112 1.82 3.90 19.52; H113 1.05 3.73 16.96; H114 3.19 3.10 15.48; H115 5.29 2.80 17.16; H116 4.43 3.32 19.64; C117 4.69 5.73 15.22; C118 4.06 6.98 15.46; C119 4.72 7.60 16.54; C120 5.77 6.76 16.96; C121 5.75 5.60 16.15; H122 4.39 5.03 14.45; H123 3.21 7.36 14.91; H124 4.45 8.55 16.99; H125 6.44 6.95 17.78; H126 6.44 4.77 16.22; C127 4.18 6.26 19.48; H128 3.42 5.97 20.22; H129 4.23 7.36 19.47; H130 5.14 5.91 19.86; C131 1.67 6.56 17.29; H132 1.11 6.33 16.38; H133 1.81 7.65 17.31; H134 1.02 6.29 18.13"}, "reactions": [{"sort": "exchange of its Me with the face's N–H", "equation": "N–H* + HfCp₂Me₂ → N–Hf(C₅H₅)₂Me* + CH₄", "reacting_bonds": {"where_the_path's_search_began": "at an NH₂ bonded to one Si, with that group's own hydrogen", "bonds_to_form": ["H102–C131", "Hf106–N100"], "bonds_to_break": ["N100–H102", "Hf106–C131"]}, "outcome": "One saddle was found on the path.", "values": [{"quantity": "barrier, from the bound molecule to the highest saddle", "eV": {"r²SCAN+rVV10": 0.92, "HSE06-D3(BJ)": 0.91, "optB88-vdW": 0.94, "rev-vdW-DF2": 0.91, "ωB97M-V": 1.11}, "agreement": "The slab's 5 methods with dispersion span 0.20 eV, or 22% of r²SCAN+rVV10's value."}, {"quantity": "energy of the highest saddle, from the reactants apart", "eV": {"r²SCAN+rVV10": 0.06, "HSE06-D3(BJ)": -0.07, "optB88-vdW": -0.04, "rev-vdW-DF2": 0.18, "ωB97M-V": 0.13}, "agreement": "The slab's 5 methods with dispersion disagree on the sign, and span 0.25 eV, about a value near zero."}, {"quantity": "reaction energy with all the products on the surface, from the reactants apart", "eV": {"r²SCAN+rVV10": -2.01, "HSE06-D3(BJ)": -2.18, "optB88-vdW": -2.18, "rev-vdW-DF2": -1.87, "ωB97M-V": -2.1}, "agreement": "The slab's 5 methods with dispersion agree on the sign, and span 0.31 eV, or 15% of r²SCAN+rVV10's value."}, {"quantity": "reaction energy with the by-product in the gas, from the reactants apart", "eV": {"r²SCAN+rVV10": -1.81, "HSE06-D3(BJ)": -1.97, "optB88-vdW": -1.92, "rev-vdW-DF2": -1.7, "ωB97M-V": -1.87}, "agreement": "The slab's 5 methods with dispersion agree on the sign, and span 0.27 eV, or 15% of r²SCAN+rVV10's value."}, {"quantity": "desorption energy of the by-product, which includes the surface's relaxation afterwards, with no barrier searched for", "eV": {"r²SCAN+rVV10": 0.2, "HSE06-D3(BJ)": 0.21, "optB88-vdW": 0.26, "rev-vdW-DF2": 0.18, "ωB97M-V": 0.22}, "agreement": "The slab's 5 methods with dispersion agree on the sign, and span 0.08 eV, or 40% of r²SCAN+rVV10's value."}], "states": [{"state": "the path's start", "is": "a minimum", "energy_eV": -0.58, "lengths_Å": {"H102–C131": 2.6, "Hf106–N100": 2.54, "N100–H102": 1.02, "Hf106–C131": 2.33}, "bonded_neighbours_Å": {"N100": "H102 1.02, H101 1.02, Si64 1.77, Hf106 2.54", "H102": "N100 1.02", "Hf106": "12 C at 2.33 to 2.54, N100 2.54", "C131": "H134 1.09, H132 1.10, H133 1.10, Hf106 2.33"}, "bader_charges_e": {"N100": -1.57, "H102": 0.42, "Hf106": 2.18, "C131": -0.4, "sum over the atoms from the gas": -0.04}, "gap_eV": {"r²SCAN+rVV10": 3.93, "HSE06-D3(BJ)": 4.59}, "dipole_e_Å": 0.13}, {"state": "the saddle", "is": "a saddle", "energy_eV": 0.06, "lengths_Å": {"H102–C131": 1.43, "Hf106–N100": 2.3, "N100–H102": 1.29, "Hf106–C131": 2.62}, "angles_deg": {"N100–H102–C131": 173, "Hf106–C131–H102": 54, "H102–N100–Hf106": 66, "C131–Hf106–N100": 67}, "imaginary_wavenumber_per_cm": 1232, "bonded_neighbours_Å": {"N100": "H101 1.02, H102 1.29, Si64 1.72, Hf106 2.30", "H102": "N100 1.29, Hf106 2.12", "Hf106": "H102 2.12, 12 C at 2.28 to 2.62, N100 2.30", "C131": "H132 1.09, H133 1.09, H134 1.10, Hf106 2.62"}, "bader_charges_e": {"N100": -1.73, "H102": 0.36, "Hf106": 2.21, "C131": -0.4}, "gap_eV": {"r²SCAN+rVV10": 3.64, "HSE06-D3(BJ)": 4.54}, "dipole_e_Å": 0.45}, {"state": "the path's end", "is": "a minimum", "energy_eV": -2.01, "lengths_Å": {"H102–C131": 1.09, "Hf106–N100": 2.07, "N100–H102": 4.31, "Hf106–C131": 4.78}, "bonded_neighbours_Å": {"N100": "H101 1.02, Si64 1.71, Hf106 2.07", "H102": "C131 1.09", "Hf106": "N100 2.07, 11 C at 2.26 to 2.54", "C131": "H133 1.09, H132 1.09, H102 1.09, H134 1.09"}, "bader_charges_e": {"N100": -1.79, "H102": 0.0, "Hf106": 2.23, "C131": 0.0}, "gap_eV": {"r²SCAN+rVV10": 3.57, "HSE06-D3(BJ)": 4.55}, "dipole_e_Å": 0.42}, {"state": "the surface after the step", "is": "a minimum", "lengths_Å": {"Hf106–N100": 2.07}, "bonded_neighbours_Å": {"N100": "H101 1.02, Si64 1.71, Hf106 2.07", "Hf106": "N100 2.07, 11 C at 2.25 to 2.54"}, "bader_charges_e": {"N100": -1.78, "Hf106": 2.23}, "gap_eV": {"r²SCAN+rVV10": 3.6, "HSE06-D3(BJ)": 4.53}, "band_edges_from_the_vacuum_eV": {"r²SCAN+rVV10": {"highest_filled": -4.63, "lowest_empty": -1.03}, "HSE06-D3(BJ)": {"highest_filled": -5.24, "lowest_empty": -0.71}}, "dipole_e_Å": 0.42}, {"state": "the leaving gas", "is": "a molecule of CH₄", "lengths_Å": {"H102–C131": 1.09}, "bonded_neighbours_Å": {"H102": "C131 1.09", "C131": "H132 1.09, H134 1.09, H133 1.09, H102 1.09"}, "bader_charges_e": {"H102": 0.0, "C131": 0.02}, "homo_lumo_gap_eV": {"r²SCAN+rVV10": 9.74, "HSE06-D3(BJ)": 10.18}}], "vibrations_at_its_top": {"method": "r²SCAN+rVV10, harmonic, with imaginary wavenumbers written as negative", "moving_atoms": "C12H18HfN", "zero_point_energy_less_the_reactants_eV": 0.01, "wavenumbers_per_cm": [3471, 3247, 3241, 3234, 3232, 3224, 3221, 3214, 3207, 3204, 3202, 3101, 3084, 3075, 3060, 2984, 2976, 1671, 1533, 1487, 1475, 1472, 1468, 1465, 1459, 1442, 1400, 1398, 1394, 1393, 1374, 1290, 1284, 1189, 1180, 1153, 1150, 1094, 1089, 1086, 1084, 1081, 1042, 1039, 1034, 1029, 942, 939, 923, 916, 864, 862, 861, 859, 842, 834, 833, 829, 823, 809, 783, 769, 704, 680, 652, 634, 629, 625, 622, 525, 484, 457, 422, 399, 355, 326, 310, 291, 287, 274, 264, 253, 249, 238, 219, 194, 144, 121, 75, 70, 60, 40, 38, 29, 22, -1229]}, "positions_Å": {"the saddle": "Si64 7.91 7.53 12.60; N100 7.12 7.75 14.10; H101 6.12 7.89 14.00; H102 7.58 8.72 14.81; Hf106 7.18 7.32 16.35; C107 9.69 7.42 16.74; C108 9.05 7.34 18.00; C109 8.45 6.06 18.10; C110 8.70 5.36 16.90; C111 9.45 6.21 16.05; H112 10.23 8.27 16.36; H113 9.05 8.11 18.76; H114 7.90 5.67 18.94; H115 8.37 4.37 16.65; H116 9.77 5.98 15.04; C117 5.03 6.92 17.61; C118 5.82 7.76 18.43; C119 5.98 9.00 17.76; C120 5.24 8.93 16.54; C121 4.66 7.65 16.46; H122 4.75 5.90 17.82; H123 6.25 7.50 19.38; H124 6.53 9.85 18.12; H125 5.16 9.71 15.80; H126 4.07 7.28 15.63; C127 6.33 5.43 15.40; H128 7.13 5.07 14.74; H129 5.46 5.65 14.78; H130 6.06 4.62 16.09; C131 8.13 9.68 15.72; H132 8.40 9.74 16.78; H133 7.43 10.51 15.53; H134 9.05 9.83 15.16", "the surface after the step": "Si64 7.89 7.50 12.61; N100 6.99 7.54 14.07; H101 6.03 7.82 13.88; Hf106 7.03 7.35 16.13; C107 9.29 8.42 16.00; C108 8.83 8.62 17.32; C109 8.75 7.36 17.96; C110 9.18 6.38 17.04; C111 9.50 7.03 15.83; H112 9.46 9.17 15.25; H113 8.59 9.58 17.76; H114 8.44 7.18 18.98; H115 9.22 5.32 17.22; H116 9.81 6.53 14.91; C117 4.78 7.07 17.25; C118 5.51 7.99 18.03; C119 5.70 9.16 17.24; C120 5.07 8.96 16.00; C121 4.51 7.66 15.99; H122 4.48 6.08 17.56; H123 5.87 7.84 19.03; H124 6.21 10.06 17.56; H125 5.04 9.66 15.17; H126 3.99 7.20 15.17; C127 6.69 5.12 16.21; H128 7.50 4.61 15.67; H129 5.74 4.87 15.72; H130 6.65 4.70 17.22"}}, {"sort": "exchange of its C₅H₅ with the face's N–H", "equation": "N–H* + HfCp₂Me₂ → N–Hf(C₅H₅)Me₂* + CpH", "outcome": "All the structures that it had calculated, on any proposed path, were then linked to their near neighbours. The top that is given is the highest structure on the lowest such chain from the whole molecule to a product of this sort, perhaps at another site. That product is the one given on the surface. The products apart are the first search's, at the same site. Any doubts or notes on a saddle or a path are the first search's. The product has a lower form, which DFT relaxed from another start, and the way to it wasn't calculated.", "doubts": ["Its top is the highest structure on the lowest way through all that DFT's search calculated, and may be no true saddle."], "values": [{"quantity": "barrier, from the bound molecule to the approximate top", "eV": {"r²SCAN+rVV10": 2.06, "HSE06-D3(BJ)": 1.96, "optB88-vdW": 1.94, "rev-vdW-DF2": 1.99, "ωB97M-V": 2.23}, "agreement": "The slab's 5 methods with dispersion span 0.29 eV, or 14% of r²SCAN+rVV10's value."}, {"quantity": "energy of the approximate top, from the reactants apart", "eV": {"r²SCAN+rVV10": 1.2, "HSE06-D3(BJ)": 0.98, "optB88-vdW": 0.96, "rev-vdW-DF2": 1.26, "ωB97M-V": 1.25}, "agreement": "The slab's 5 methods with dispersion agree on the sign, and span 0.30 eV, or 25% of r²SCAN+rVV10's value."}, {"quantity": "reaction energy with all the products on the surface, from the reactants apart", "eV": {"r²SCAN+rVV10": 0.17, "HSE06-D3(BJ)": -0.14, "optB88-vdW": -0.15, "rev-vdW-DF2": 0.23, "ωB97M-V": 0.03}, "agreement": "The slab's 5 methods with dispersion disagree on the sign, and span 0.38 eV, or 224% of r²SCAN+rVV10's value."}, {"quantity": "reaction energy with the by-product in the gas, from the reactants apart", "eV": {"r²SCAN+rVV10": 0.52, "HSE06-D3(BJ)": 0.32, "optB88-vdW": 0.24, "rev-vdW-DF2": 0.45, "ωB97M-V": 0.47}, "agreement": "The slab's 5 methods with dispersion agree on the sign, and span 0.28 eV, or 54% of r²SCAN+rVV10's value."}, {"quantity": "the same, with the product in its settled form", "eV": {"r²SCAN+rVV10": 0.32, "HSE06-D3(BJ)": 0.07, "optB88-vdW": 0.14, "rev-vdW-DF2": 0.35, "ωB97M-V": 0.2}, "agreement": "The slab's 5 methods with dispersion agree on the sign, and span 0.28 eV, or 87% of r²SCAN+rVV10's value."}, {"quantity": "desorption energy of the by-product, which includes the surface's relaxation afterwards, with no barrier searched for", "eV": {"r²SCAN+rVV10": 0.35, "HSE06-D3(BJ)": 0.45, "optB88-vdW": 0.39, "rev-vdW-DF2": 0.22, "ωB97M-V": 0.44}, "agreement": "The slab's 5 methods with dispersion agree on the sign, and span 0.23 eV, or 66% of r²SCAN+rVV10's value."}], "states": [{"state": "the approximate top", "lengths_Å": {"H102–C117": 1.37, "Hf106–N100": 2.2, "N100–H102": 1.41, "Hf106–C117": 3.83, "Hf106–C118": 3.28, "Hf106–C119": 2.98, "Hf106–C120": 3.54, "Hf106–C121": 4.03}, "bonded_neighbours_Å": {"N100": "H101 1.03, Si64 1.76, Hf106 2.20", "H102": "C117 1.37", "Hf106": "N100 2.20, C127 2.22, C131 2.23, C109 2.46, C110 2.50, C108 2.51, C111 2.58, C107 2.58", "C117": "H122 1.08, H102 1.37, C118 1.44, C121 1.45", "C118": "H123 1.08, C119 1.39, C117 1.44", "C119": "H124 1.08, C118 1.39, C120 1.43", "C120": "H125 1.08, C121 1.37, C119 1.43", "C121": "H126 1.08, C120 1.37, C117 1.45"}, "bader_charges_e": {"N100": -1.69, "H102": 0.34, "Hf106": 2.26, "C117": -0.19, "C118": -0.1, "C119": -0.15, "C120": -0.06, "C121": -0.06}, "gap_eV": {"r²SCAN+rVV10": 3.25, "HSE06-D3(BJ)": 4.12}, "dipole_e_Å": 0.01}, {"state": "the surface after the step", "is": "a minimum", "lengths_Å": {"Hf106–N100": 2.03, "Hf106–N67": 4.07}, "bonded_neighbours_Å": {"N67": "H88 1.01, Si60 1.72, Si52 1.75", "N100": "H101 1.03, Si64 1.73, Hf106 2.03", "Hf106": "N100 2.03, C131 2.20, C127 2.21, C121 2.50, C120 2.51, C117 2.54, C119 2.54, C118 2.57"}, "bader_charges_e": {"N67": -2.02, "N100": -1.76, "Hf106": 2.29}, "gap_eV": {"r²SCAN+rVV10": 3.34, "HSE06-D3(BJ)": 4.31}, "band_edges_from_the_vacuum_eV": {"r²SCAN+rVV10": {"highest_filled": -4.65, "lowest_empty": -1.31}, "HSE06-D3(BJ)": {"highest_filled": -5.26, "lowest_empty": -0.96}}, "dipole_e_Å": 0.41}, {"state": "the settled product", "bonded_neighbours_Å": {"N67": "H88 1.02, Si60 1.77, Si52 1.80, Hf106 2.69", "N100": "H101 1.02, Si64 1.70, Hf106 2.07", "Hf106": "N100 2.07, N67 2.69, C127 2.22, C131 2.25, C120 2.49, C121 2.50, C119 2.54, C117 2.57, C118 2.59"}, "bader_charges_e": {"N67": -1.96, "N100": -1.8, "Hf106": 2.31}, "gap_eV": {"r²SCAN+rVV10": 3.74, "HSE06-D3(BJ)": 4.78}, "dipole_e_Å": 0.04}, {"state": "the products together on the surface", "bonded_neighbours_Å": {"N100": "H101 1.03, Si64 1.73, Hf106 2.06", "H102": "C117 1.10", "Hf106": "N100 2.06, C127 2.17, C131 2.22, C109 2.49, C108 2.49, C110 2.54, C107 2.56, C111 2.60", "C117": "H102 1.10, H122 1.10, C121 1.49, C118 1.49", "C118": "H123 1.08, C119 1.35, C117 1.49", "C119": "H124 1.08, C118 1.35, C120 1.46", "C120": "H125 1.08, C121 1.35, C119 1.46", "C121": "H126 1.08, C120 1.35, C117 1.49"}, "bader_charges_e": {"N100": -1.79, "H102": 0.07, "Hf106": 2.28, "C117": -0.01, "C118": -0.08, "C119": -0.05, "C120": -0.04, "C121": -0.04}, "gap_eV": {"r²SCAN+rVV10": 3.12, "HSE06-D3(BJ)": 4.15}, "dipole_e_Å": 0.28}]}], "rates": {"about": "Rates are by transition-state theory, from each named method's energies on r²SCAN+rVV10's structures, with a value for each temperature. The spread is the range of the methods' logarithms. rev-vdW-DF2 and optB88-vdW are close kin, so their agreement shows little. Gases are ideal, with their translation, rigid rotation, symmetry number and spin. Calculated vibrations are r²SCAN+rVV10's harmonic ones, of the whole molecule and of the surface's light atoms that it engages. A small imaginary one counts as real, and any under 50 cm⁻¹ is raised to that. Estimated vibrations come from a rule of ours, which turns a gas's rigid motions into soft vibrations and is fitted to calculated ones, so their prefactors are only typical ones. On 919 calculated states, most of them outside that fit, it misses the free energy's thermal part by 12% on average (about 13-fold in a rate at 280 °C), and by far more with bulky ligands, so it's shifted to match a like calculated state where there is one. Every site is taken to cover 0.2 nm², to match the calculated one, to ignore its neighbours and to trap each molecule that strikes it while it's empty. Desorption follows from that by detailed balance. “At once” marks a constant over kT/h, about 10¹³ s⁻¹, where this theory fails and no spread is given. A reaction's rate is how fast an unreacted site is converted for good, if that were its only reaction. A product can fall back until its by-product leaves, or until a further step uses it up, which is assumed to take a second. Only the time that a site spends unreacted is counted, so a rate can exceed that step's. The rate includes the wait for a molecule, so it can't exceed the collisions, and methods that all reach that limit may still differ on the barrier. Tunnelling, other conformers and a weakly bound molecule's free gliding are left out, so the spread isn't the whole error. These are single steps on an ideal face, and not rates of growth.", "celsius": [150, 250, 350, 450], "gas_pressure_Pa": 10, "log10_collisions_with_a_site_per_second": [4.1, 4.1, 4.1, 4.0], "the_whole_molecule": {"vibrations": "calculated", "entropy_of_adsorption_J_per_mol_K_at_250_C_and_1_bar": -188, "desorption": {"log10_prefactor_per_second_at_250_C": 17.7, "arrhenius_activation_energy_eV_at_250_C": {"r²SCAN+rVV10": 0.75, "rev-vdW-DF2": 0.62, "optB88-vdW": 0.87, "HSE06-D3(BJ)": 0.87, "ωB97M-V": 0.87}, "log10_rate_constant_per_second": {"r²SCAN+rVV10": [8.7, 10.4, 11.6, 12.4], "rev-vdW-DF2": [10.3, 11.7, 12.7, "at once"], "optB88-vdW": [7.3, 9.3, 10.6, 11.6], "HSE06-D3(BJ)": [7.3, 9.3, 10.6, 11.6], "ωB97M-V": [7.4, 9.4, 10.7, 11.6], "spread": [3.0, 2.4, 2.1, null]}}, "log10_share_of_sites_taken_if_it_did_not_react": {"r²SCAN+rVV10": [-4.6, -6.3, -7.5, -8.4], "rev-vdW-DF2": [-6.1, -7.6, -8.6, -9.3], "optB88-vdW": [-3.1, -5.2, -6.6, -7.5], "HSE06-D3(BJ)": [-3.2, -5.2, -6.6, -7.6], "ωB97M-V": [-3.2, -5.3, -6.6, -7.6], "spread": [3.0, 2.4, 2.0, 1.8]}}, "reactions": [{"equation": "N–H* + HfCp₂Me₂ → N–Hf(C₅H₅)₂Me* + CH₄", "vibrations": "calculated", "over_its_transition_state_from_the_bound_molecule": {"log10_prefactor_per_second_at_250_C": 10.8, "arrhenius_activation_energy_eV_at_250_C": {"r²SCAN+rVV10": 0.86, "rev-vdW-DF2": 0.84, "optB88-vdW": 0.88, "HSE06-D3(BJ)": 0.85, "ωB97M-V": 1.05}, "log10_rate_constant_per_second": {"r²SCAN+rVV10": [0.5, 2.5, 3.8, 4.8], "rev-vdW-DF2": [0.7, 2.7, 4.0, 4.9], "optB88-vdW": [0.3, 2.3, 3.7, 4.7], "HSE06-D3(BJ)": [0.7, 2.6, 3.9, 4.9], "ωB97M-V": [-1.6, 0.7, 2.4, 3.5], "spread": [2.3, 2.0, 1.6, 1.4]}}, "log10_reverse_rate_constant_per_second": {"r²SCAN+rVV10": [-13.3, -8.9, -5.8, -3.6], "rev-vdW-DF2": [-13.1, -8.6, -5.6, -3.4], "optB88-vdW": [-14.2, -9.5, -6.4, -4.1], "HSE06-D3(BJ)": [-13.8, -9.3, -6.1, -3.9], "ωB97M-V": [-15.2, -10.3, -7.1, -4.7], "spread": [2.1, 1.7, 1.5, 1.3]}, "desorption_of_its_by_product": {"log10_prefactor_per_second_at_250_C": 13.5, "arrhenius_activation_energy_eV_at_250_C": {"r²SCAN+rVV10": 0.09, "rev-vdW-DF2": 0.06, "optB88-vdW": 0.15, "HSE06-D3(BJ)": 0.1, "ωB97M-V": 0.11}, "log10_rate_constant_per_second": {"r²SCAN+rVV10": [12.5, 12.7, 12.8, 12.9], "rev-vdW-DF2": [12.8, 12.9, 13.0, 13.0], "optB88-vdW": [11.7, 12.1, 12.3, 12.4], "HSE06-D3(BJ)": [12.3, 12.6, 12.7, 12.8], "ωB97M-V": [12.2, 12.5, 12.6, 12.7], "spread": [1.1, 0.8, 0.7, 0.6]}}, "log10_chance_that_a_colliding_molecule_reacts_before_it_leaves": {"r²SCAN+rVV10": [-8.1, -7.9, -7.7, -7.6], "rev-vdW-DF2": [-9.5, -9.0, -8.7, -8.4], "optB88-vdW": [-7.0, -7.0, -7.0, -6.9], "HSE06-D3(BJ)": [-6.6, -6.7, -6.7, -6.7], "ωB97M-V": [-9.0, -8.6, -8.3, -8.1], "spread": [2.9, 2.3, 2.0, 1.7]}, "log10_rate_per_site_per_second_if_it_were_the_only_reaction": {"r²SCAN+rVV10": [-4.0, -3.8, -3.7, -3.6], "rev-vdW-DF2": [-5.4, -5.0, -4.6, -4.4], "optB88-vdW": [-2.8, -2.9, -2.9, -2.9], "HSE06-D3(BJ)": [-2.5, -2.6, -2.7, -2.7], "ωB97M-V": [-4.9, -4.5, -4.3, -4.1], "spread": [2.9, 2.4, 1.9, 1.7]}}, {"equation": "N–H* + HfCp₂Me₂ → N–Hf(C₅H₅)Me₂* + CpH", "note": "An approximate top stands in for its transition state, so its rate is rough.", "vibrations": "calculated and estimated", "over_its_transition_state_from_the_bound_molecule": {"log10_prefactor_per_second_at_250_C": 11.9, "log10_rate_constant_per_second": {"r²SCAN+rVV10": [-11.0, -6.6, -3.7, -1.5], "rev-vdW-DF2": [-10.2, -6.0, -3.1, -1.0], "optB88-vdW": [-9.6, -5.5, -2.7, -0.7], "HSE06-D3(BJ)": [-9.8, -5.7, -2.9, -0.8], "ωB97M-V": [-13.0, -8.3, -5.0, -2.7], "spread": [3.4, 2.8, 2.3, 2.0]}}, "log10_rate_per_site_per_second_if_it_were_the_only_reaction": {"r²SCAN+rVV10": [-15.6, -13.0, -11.2, -9.9], "rev-vdW-DF2": [-16.3, -13.6, -11.7, -10.3], "optB88-vdW": [-12.7, -10.7, -9.3, -8.2], "HSE06-D3(BJ)": [-13.0, -10.9, -9.4, -8.4], "ωB97M-V": [-16.2, -13.5, -11.6, -10.3], "spread": [3.6, 2.9, 2.4, 2.1]}}]}, "run_times": ["placing of the adsorbate's starts, by geometry alone: 6 s on 4 vCPUs (AMD EPYC).", "relaxations with a learned potential, and not DFT, 2 runs (134 atoms): 1 to 58 s each on one shared H100.", "anneals by molecular dynamics, and relaxations with a learned potential, and not DFT, 4 runs (123 to 134 atoms): 28 to 72 s each on one shared H100.", "search for poses with the learned potential PET-MAD-S 1.6.0 and D3 (134 atoms): 1,720 s on 16 vCPUs (AMD EPYC).", "r²SCAN+rVV10 relaxation, with the learned potential PET-MAD choosing the steps, 17 runs (105 to 134 atoms): 33 to 155 s each on 16 vCPUs (AMD EPYC, Intel Xeon).", "r²SCAN+rVV10 single point, with a search for lower electronic states, 21 runs (105 to 134 atoms): 37 to 160 s each on 16 vCPUs (AMD EPYC).", "r²SCAN+rVV10 relaxation of a molecule in the DFT code, with the learned potential PET-MAD choosing the steps (29 atoms): 40 s on 16 vCPUs (AMD EPYC).", "r²SCAN+rVV10 single point of a molecule in the DFT code, with a search for lower electronic states (29 atoms): 32 s on 16 vCPUs (AMD EPYC).", "search for the step's paths with the learned potential PET-MAD and D3(BJ), 2 runs (134 atoms): 4,903 to 9,976 s each on 16 vCPUs (AMD EPYC, Intel Xeon).", "first guesses at the step's saddles with the learned potential PET-MAD and D3(BJ), 2 runs (134 atoms): 397 to 665 s each on 16 vCPUs (AMD EPYC, Intel Xeon).", "searches for saddles and their ends with a learned potential, and not DFT, 6 runs (134 atoms): 29 to 186 s each on one shared H100.", "turning groups about their bonds, with no energies, 2 runs: 4 to 6 s each on 4 vCPUs (AMD EPYC).", "checks of the proposed structures with the learned potential PET-MAD and D3(BJ), 2 runs (134 atoms): 2,053 to 2,605 s each on 8 vCPUs (AMD EPYC).", "r²SCAN+rVV10 search for saddles and their ends in the DFT code, with the learned potential PET-MAD choosing the steps, 2 runs (134 atoms): 1,441 to 1,869 s each on 16 vCPUs (AMD EPYC).", "r²SCAN+rVV10 relaxation of a molecule in the DFT code, with the learned potential PET-MAD choosing the steps, 3 runs (5 to 11 atoms): 18 to 45 s each on 8 vCPUs (AMD EPYC).", "r²SCAN+rVV10 single point of a molecule in the DFT code, with a search for lower electronic states, 3 runs (5 to 11 atoms): 28 to 63 s each on 8 vCPUs (AMD EPYC).", "rev-vdW-DF2 single point of a molecule in the DFT code, with a search for lower electronic states (29 atoms): 27 s on 16 vCPUs (AMD EPYC).", "optB88-vdW single point of a molecule in the DFT code, with a search for lower electronic states (29 atoms): 31 s on 16 vCPUs (AMD EPYC).", "HSE06-D3(BJ) single point of a molecule in the DFT code, with a search for lower electronic states (29 atoms): 9 s on one H200.", "ωB97M-V single point of a molecule in the DFT code, with a search for lower electronic states (29 atoms): 23 s on one H200.", "rev-vdW-DF2 single point of a molecule in the DFT code, with a search for lower electronic states, 3 runs (5 to 11 atoms): 14 to 32 s each on 8 vCPUs (AMD EPYC).", "optB88-vdW single point of a molecule in the DFT code, with a search for lower electronic states, 3 runs (5 to 11 atoms): 21 to 38 s each on 8 vCPUs (AMD EPYC).", "HSE06-D3(BJ) single point of a molecule in the DFT code, with a search for lower electronic states, 3 runs (5 to 11 atoms): 22 to 48 s each on 8 vCPUs (AMD EPYC).", "ωB97M-V single point of a molecule in the DFT code, with a search for lower electronic states, 3 runs (5 to 11 atoms): 48 to 131 s each on 8 vCPUs (AMD EPYC).", "rev-vdW-DF2 single point, with a search for lower electronic states, 3 runs (105 to 134 atoms): 24 to 62 s each on 16 vCPUs (AMD EPYC).", "optB88-vdW single point, with a search for lower electronic states, 3 runs (105 to 134 atoms): 27 to 62 s each on 16 vCPUs (AMD EPYC).", "HSE06-D3(BJ) single point, with a search for lower electronic states, 3 runs (105 to 134 atoms): 12 to 37 s each on one H200.", "ωB97M-V single point, with a search for lower electronic states, 3 runs (105 to 134 atoms): 26 to 30 s each on one H200.", "rev-vdW-DF2 single points on 4 structures in the DFT code, with a search for lower electronic states, 3 runs (134 atoms): 213 to 305 s each on 16 vCPUs (AMD EPYC).", "optB88-vdW single points on 4 structures in the DFT code, with a search for lower electronic states, 3 runs (134 atoms): 215 to 249 s each on 16 vCPUs (AMD EPYC).", "HSE06-D3(BJ) single points on 4 structures in the DFT code, with a search for lower electronic states, 3 runs (134 atoms): 41 to 53 s each on one H200.", "ωB97M-V single points on 4 structures in the DFT code, with a search for lower electronic states, 3 runs (134 atoms): 114 to 127 s each on one H200.", "r²SCAN+rVV10 search for saddles and their ends in the DFT code, with the learned potential PET-MAD choosing the steps, 3 runs (134 atoms): 289 to 557 s each on one H200.", "r²SCAN+rVV10 force constants by finite differences in the DFT code, 13 runs (29 to 134 atoms): 139 to 1,632 s each on 16 vCPUs (AMD EPYC, Intel Xeon).", "r²SCAN+rVV10 force constants by finite differences in the DFT code (5 atoms): 135 s on 8 vCPUs (AMD EPYC).", "r²SCAN+rVV10 relaxation, with the learned potential PET-MAD choosing the steps, 2 runs (105 to 134 atoms): 27 to 59 s each on 32 vCPUs (AMD EPYC, Intel Xeon).", "r²SCAN+rVV10 single point, with a search for lower electronic states, 2 runs (105 to 134 atoms): 43 to 73 s each on 32 vCPUs (AMD EPYC).", "r²SCAN+rVV10 force constants by finite differences in the DFT code, 6 runs (134 atoms): 360 to 2,526 s each on 32 vCPUs (AMD EPYC, Intel Xeon).", "rev-vdW-DF2 single point, with a search for lower electronic states, 2 runs (134 atoms): 23 to 127 s each on 32 vCPUs (AMD EPYC, Intel Xeon).", "optB88-vdW single point, with a search for lower electronic states, 2 runs (134 atoms): 23 to 63 s each on 32 vCPUs (AMD EPYC, Intel Xeon).", "HSE06-D3(BJ) single point, with a search for lower electronic states, 2 runs (134 atoms): 15 s each on one H100.", "ωB97M-V single point, with a search for lower electronic states, 2 runs (134 atoms): 34 to 42 s each on one H100."]}